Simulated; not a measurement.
{"material": "amorphous SiO₂/largely crystalline HfO₂ with an oxide layer of 75% Ta and 25% V", "family": "dipole layers between amorphous silica and largely crystalline hafnia", "design": {"dopant": "Ta", "codopant": "V", "share": 25}, "added_cations_1e14_per_cm2": {"Ta": 5.44, "V": 1.81}, "method": "Learned potentials made this structure. NEP89 quenched the two films, and PET-MAD relaxed them, and then, with every mass set to 25 u, melted the middle of the stack at 5000 K, held it at 3200 K for 4.5 ps, cooled it to 1400 K in 9 ps and then to 100 K, and relaxed it. r²SCAN at 500 eV (PAW, Γ point, dipole correction) then relaxed it for up to 12 steps, towards 0.12 eV/Å. Atoms tagged 0 stayed where the potentials put them, and those tagged 2 moved as one body. The undoped stacks' and crystalline oxides' values were calculated beforehand in the DFT code, with the same PAW files. A threshold shift is the vacuum step of a blank, which is the same stack with a layer of HfO₂, less this stack's.", "check_against_measurements": "This method missed its check: for six elements, differences between mean shifts were 0.32 V off, where 0.25 was allowed and predicting no change gives 0.44. That supports a large change's direction, and not its size. The other quantities are unchecked. No measured shift was compared for V.", "limits": "There is no silicon channel, gate metal or fixed charge, and the layer was put at the interface by hand. The potentials have no explicit long-range electrostatics. PET-MAD's energies favour large dipoles more than r²SCAN's do, so it probably exaggerates differences between layers. The slab's free faces can set its gap. The melt's height is fixed by an assumed volume for each oxide, which the added thickness mostly repeats.", "note": "This is one small glass. Its step scatters from glass to glass by 0.6 to 1.2 V, depending on the layer, so only the mean of many is a prediction. A state's shares are as the DFT code divides it among the atoms, and another division would give other shares.", "zero_of_the_shifts": "The blank only adds HfO₂ to HfO₂, which should shift nothing, yet its vacuum step lies 0.26 ± 0.05 V from that of the stack with no layer, for an unknown cause. So the zero of these shifts is unsure by about that much, and those from the blank were mostly more negative than the measured ones. This layer's mean shift is negative from the blank and positive from the stack with no layer, so the calculation doesn't show which way it moves a threshold.", "threshold_shift_of_all_cells_V": {"mean": -0.199, "standard_error": 0.051, "cells": 126, "mean_from_the_stack_with_no_layer": 0.058}, "r2SCAN": {"vacuum_step_hafnia_less_silica_eV": -0.048, "slab_gap_eV": 1.634, "highest_filled_state_shares": {"O": 0.95, "Si": 0.0, "Hf": 0.05, "Ta": 0.0, "V": 0.0}, "lowest_empty_state_shares": {"O": 0.28, "Si": 0.01, "Hf": 0.01, "Ta": 0.04, "V": 0.67}, "threshold_shift_V": -0.748, "largest_force_left_eV_per_angstrom": 0.119, "dopants": {"Ta": {"effective_coordination_number": 4.74, "oxygen_bond_angstrom": 1.921, "share_of_its_oxygens_on_Si": 0.08, "share_of_its_oxygens_on_Hf": 0.58}, "V": {"effective_coordination_number": 4.16, "oxygen_bond_angstrom": 1.74, "share_of_its_oxygens_on_Si": 0.33, "share_of_its_oxygens_on_Hf": 0.33}}, "Si_O_Si_bridges": 44, "oxygens_on_one_Si": 8, "O_O_bonds": 0}, "structure_from_the_learned_potentials": {"cell_angstrom": [10.5, 10.5, 30.0], "elements": "O Si O O Si O O O Si O O O Si Si O O Si O O Si Si Si O O O O O O O Si Si O O Si O Si Si O Si O O O O O O O Si O O Si O Si O Si O Si O O O Si O O O Si O O Si Si O O O O O O Hf O O Hf O Hf O Hf O O Hf O O O O O O Hf O O Hf Hf O O Hf O Hf O O O O O O Hf Hf Hf O Hf O Hf Hf O Hf O O O O Hf O O O Hf Hf O O Hf O O O Hf O O Hf O O O Hf O O O Ta O Ta V O Ta O O O O O O O Ta O O O O V O O Ta O O O Ta O O", "tags": "1110100111100111100000000110110111001101000010001111101001101001000010112221222212112121221121211111221121111122211211221122122112221211122212211111111111111111111111111111", "positions_angstrom": [[6.19, 8.246, 14.062], [9.004, 8.634, 11.69], [6.006, 6.221, 9.119], [5.727, 4.44, 7.382], [2.995, 8.132, 11.024], [9.86, 3.636, 5.982], [4.069, 10.345, 7.721], [8.028, 7.718, 10.696], [0.746, 1.818, 11.923], [6.88, 3.915, 9.788], [0.768, 8.204, 16.878], [3.89, 1.062, 5.378], [5.192, 7.603, 6.166], [6.071, 1.071, 11.032], [0.741, 5.474, 10.222], [3.221, 5.73, 9.162], [1.717, 6.343, 9.274], [2.062, 2.992, 5.731], [9.553, 6.292, 6.14], [6.739, 4.906, 8.54], [4.602, 10.347, 6.176], [10.162, 10.208, 6.608], [0.714, 2.523, 7.918], [4.682, 3.587, 5.294], [3.867, 2.398, 7.637], [3.901, 7.396, 17.335], [3.263, 9.605, 11.556], [0.279, 1.008, 5.811], [8.913, 2.346, 9.178], [8.505, 8.665, 9.415], [3.622, 2.554, 6.017], [1.881, 7.866, 9.852], [2.131, 1.165, 12.384], [5.031, 8.546, 17.366], [6.201, 0.14, 6.343], [4.479, 6.776, 9.01], [0.919, 7.093, 12.807], [0.429, 1.364, 10.406], [4.22, 1.172, 8.663], [3.09, 1.093, 9.823], [7.399, 4.626, 5.406], [4.439, 8.884, 5.468], [8.222, 4.952, 7.853], [5.248, 6.187, 5.372], [5.669, 1.14, 9.438], [1.017, 6.368, 7.848], [5.783, 4.693, 5.789], [9.318, 7.638, 8.476], [0.261, 5.547, 12.774], [0.151, 4.599, 11.406], [10.478, 7.997, 11.916], [3.299, 0.71, 11.395], [7.359, 2.009, 11.345], [8.778, 4.847, 6.306], [6.46, 10.114, 11.696], [7.301, 9.563, 6.846], [8.658, 9.953, 6.067], [1.105, 3.39, 11.784], [2.442, 7.195, 12.268], [10.303, 7.266, 7.232], [4.684, 1.45, 11.798], [10.142, 0.188, 8.162], [4.367, 7.405, 7.537], [8.114, 3.074, 10.377], [7.586, 9.566, 8.448], [0.325, 8.695, 6.578], [10.347, 1.604, 8.93], [0.586, 2.57, 6.303], [9.14, 4.053, 11.208], [6.732, 8.081, 6.443], [9.255, 9.703, 10.456], [4.393, 7.713, 10.33], [8.71, 9.553, 22.692], [5.211, 6.831, 22.891], [1.711, 8.305, 24.276], [7.262, 8.348, 20.495], [3.452, 1.909, 24.7], [10.457, 0.468, 23.17], [5.204, 4.301, 22.694], [10.457, 5.717, 23.177], [8.924, 8.139, 15.81], [5.213, 8.304, 24.281], [3.372, 5.703, 21.126], [3.571, 0.414, 20.869], [6.958, 0.467, 23.178], [2.991, 8.428, 20.472], [6.956, 1.906, 24.706], [8.718, 5.507, 18.806], [10.461, 9.6, 24.644], [1.708, 6.83, 22.889], [9.596, 1.495, 16.645], [8.997, 4.395, 20.492], [1.707, 1.581, 22.884], [7.006, 2.626, 18.063], [8.705, 3.053, 24.281], [10.226, 6.647, 17.892], [4.004, 4.106, 16.45], [5.232, 7.016, 19.961], [6.019, 3.838, 16.831], [6.482, 7.721, 17.186], [1.705, 3.052, 24.278], [6.964, 9.6, 24.654], [0.008, 5.607, 21.077], [5.299, 2.703, 20.193], [3.46, 7.16, 24.7], [3.37, 4.034, 19.199], [7.863, 2.764, 20.856], [5.054, 4.807, 20.424], [1.632, 10.071, 20.474], [3.561, 2.018, 19.365], [10.457, 1.906, 24.702], [3.458, 5.717, 23.175], [8.71, 6.831, 22.89], [3.308, 5.584, 17.809], [1.708, 6.857, 20.696], [8.707, 1.584, 22.888], [7.122, 6.861, 19.134], [0.391, 10.114, 18.758], [3.463, 9.603, 24.652], [10.462, 7.158, 24.705], [8.701, 3.206, 14.657], [9.073, 9.386, 20.26], [5.216, 9.551, 22.695], [5.208, 1.58, 22.892], [7.07, 5.404, 20.844], [8.712, 8.304, 24.278], [6.958, 5.716, 23.179], [8.956, 7.979, 18.673], [6.751, 5.289, 15.79], [3.458, 0.467, 23.174], [6.948, 4.349, 24.655], [1.714, 9.552, 22.691], [10.358, 0.306, 21.15], [5.205, 3.055, 24.28], [6.556, 0.229, 20.885], [8.482, 6.079, 13.907], [5.126, 8.966, 20.602], [8.699, 4.303, 22.697], [6.962, 7.157, 24.706], [1.705, 4.302, 22.695], [7.299, 7.065, 15.237], [10.45, 4.349, 24.651], [3.454, 4.352, 24.652], [1.498, 6.278, 18.797], [9.307, 1.313, 14.788], [7.762, 0.396, 14.562], [2.15, 3.393, 15.923], [0.013, 8.61, 15.463], [4.736, 9.612, 16.188], [4.583, 0.989, 15.751], [1.826, 5.18, 16.556], [1.654, 1.506, 19.571], [8.43, 9.073, 13.092], [5.608, 5.132, 18.418], [1.377, 2.426, 17.248], [3.082, 1.873, 15.058], [9.955, 3.03, 19.33], [10.457, 1.471, 18.426], [0.1, 10.244, 14.998], [0.826, 3.694, 14.617], [5.346, 0.191, 13.997], [0.796, 7.445, 14.365], [6.663, 9.797, 13.448], [5.915, 2.223, 15.592], [4.206, 1.436, 17.595], [9.654, 4.794, 14.607], [10.103, 1.504, 13.014], [8.605, 0.607, 19.117], [0.32, 8.32, 20.628], [7.035, 1.686, 19.72], [5.158, 9.466, 18.698], [9.683, 5.519, 16.28]]}, "structure_after_r2SCAN": {"cell_angstrom": [10.5, 10.5, 30.0], "elements": "O Si O O Si O O O Si O O O Si Si O O Si O O Si Si Si O O O O O O O Si Si O O Si O Si Si O Si O O O O O O O Si O O Si O Si O Si O Si O O O Si O O O Si O O Si Si O O O O O O Hf O O Hf O Hf O Hf O O Hf O O O O O O Hf O O Hf Hf O O Hf O Hf O O O O O O Hf Hf Hf O Hf O Hf Hf O Hf O O O O Hf O O O Hf Hf O O Hf O O O Hf O O Hf O O O Hf O O O Ta O Ta V O Ta O O O O O O O Ta O O O O V O O Ta O O O Ta O O", "tags": "1110100111100111100000000110110111001101000010001111101001101001000010112221222212112121221121211111221121111122211211221122122112221211122212211111111111111111111111111111", "positions_angstrom": [[6.331, 8.525, 14.304], [9.034, 8.782, 11.708], [6.01, 6.224, 9.119], [5.727, 4.44, 7.382], [2.982, 8.162, 11.014], [9.86, 3.636, 5.982], [4.069, 10.345, 7.721], [8.08, 7.799, 10.749], [0.744, 1.891, 11.954], [6.868, 3.901, 9.771], [0.983, 8.384, 16.903], [3.89, 1.062, 5.378], [5.192, 7.603, 6.166], [6.056, 1.081, 11.068], [0.739, 5.46, 10.192], [3.224, 5.73, 9.16], [1.718, 6.34, 9.273], [2.062, 2.992, 5.731], [9.553, 6.292, 6.14], [6.739, 4.906, 8.54], [4.602, 10.347, 6.176], [10.162, 10.208, 6.608], [0.714, 2.523, 7.918], [4.682, 3.587, 5.294], [3.867, 2.398, 7.637], [4.222, 7.767, 17.571], [3.238, 9.646, 11.52], [0.279, 1.008, 5.811], [8.897, 2.327, 9.151], [8.533, 8.693, 9.424], [3.622, 2.554, 6.017], [1.869, 7.866, 9.844], [2.134, 1.223, 12.38], [5.348, 8.928, 17.618], [6.201, 0.14, 6.343], [4.479, 6.776, 9.01], [0.906, 7.181, 12.818], [0.418, 1.448, 10.426], [4.22, 1.172, 8.663], [3.074, 1.126, 9.807], [7.399, 4.626, 5.406], [4.439, 8.884, 5.468], [8.222, 4.952, 7.853], [5.248, 6.187, 5.372], [5.657, 1.114, 9.462], [1.017, 6.368, 7.848], [5.783, 4.693, 5.789], [9.318, 7.638, 8.476], [0.188, 5.675, 12.703], [0.12, 4.646, 11.409], [10.516, 8.169, 11.962], [3.283, 0.754, 11.383], [7.354, 2.017, 11.337], [8.778, 4.847, 6.306], [6.422, 10.169, 11.812], [7.301, 9.563, 6.846], [8.658, 9.953, 6.067], [1.089, 3.47, 11.852], [2.433, 7.245, 12.272], [10.303, 7.266, 7.232], [4.662, 1.498, 11.794], [10.142, 0.188, 8.162], [4.367, 7.405, 7.537], [8.111, 3.065, 10.356], [7.586, 9.566, 8.448], [0.325, 8.695, 6.578], [10.347, 1.604, 8.93], [0.586, 2.57, 6.303], [9.134, 4.063, 11.158], [6.732, 8.081, 6.443], [9.277, 9.782, 10.417], [4.375, 7.73, 10.315], [9.095, 9.966, 22.923], [5.596, 7.244, 23.122], [2.096, 8.718, 24.508], [7.682, 8.754, 20.612], [3.838, 2.322, 24.932], [10.842, 0.881, 23.402], [5.589, 4.714, 22.926], [10.842, 6.13, 23.409], [9.082, 8.477, 15.871], [5.598, 8.717, 24.512], [3.771, 6.115, 21.346], [3.874, 0.917, 21.122], [7.344, 0.88, 23.409], [3.404, 8.848, 20.75], [7.341, 2.319, 24.937], [9.1, 5.766, 19.007], [10.846, 10.013, 24.875], [2.094, 7.243, 23.12], [9.809, 1.568, 16.791], [9.404, 4.738, 20.728], [2.092, 1.994, 23.116], [7.344, 2.958, 18.244], [9.09, 3.466, 24.513], [10.656, 6.804, 18.078], [4.198, 4.555, 16.628], [5.667, 7.388, 20.19], [6.215, 4.111, 17.092], [6.795, 8.088, 17.426], [2.09, 3.466, 24.509], [7.349, 10.013, 24.885], [0.388, 5.999, 21.289], [5.675, 3.112, 20.397], [3.845, 7.574, 24.932], [3.666, 4.4, 19.451], [8.238, 3.124, 21.064], [5.443, 5.208, 20.67], [2.012, 10.471, 20.688], [3.918, 2.414, 19.595], [10.842, 2.319, 24.933], [3.843, 6.13, 23.407], [9.094, 7.244, 23.121], [3.606, 5.956, 18.077], [2.104, 7.277, 20.969], [9.092, 1.997, 23.12], [7.552, 7.201, 19.327], [0.657, 10.4, 18.984], [3.848, 10.016, 24.883], [10.847, 7.571, 24.936], [9.1, 3.426, 14.823], [9.524, 9.74, 20.407], [5.601, 9.964, 22.927], [5.594, 1.993, 23.123], [7.48, 5.775, 21.041], [9.096, 8.717, 24.51], [7.343, 6.129, 23.41], [9.426, 8.212, 18.849], [6.972, 5.558, 16.069], [3.843, 0.88, 23.406], [7.333, 4.762, 24.886], [2.1, 9.965, 22.922], [10.761, 0.73, 21.351], [5.59, 3.468, 24.511], [6.875, 0.618, 21.08], [8.608, 6.34, 14.1], [5.553, 9.317, 20.843], [9.084, 4.716, 22.928], [7.347, 7.57, 24.937], [2.09, 4.715, 22.926], [7.473, 7.322, 15.454], [10.835, 4.762, 24.883], [3.838, 4.765, 24.884], [1.92, 6.754, 19.069], [9.491, 1.466, 14.944], [7.923, 0.574, 14.722], [2.38, 3.825, 16.098], [0.188, 8.775, 15.507], [5.051, 10.027, 16.457], [4.86, 1.377, 15.911], [1.952, 5.508, 16.992], [2.042, 1.767, 19.515], [8.496, 9.33, 13.086], [5.885, 5.469, 18.637], [1.459, 2.782, 17.253], [3.344, 2.281, 15.268], [10.336, 3.333, 19.52], [10.737, 1.769, 18.579], [0.317, 10.4, 15.014], [1.204, 4.324, 14.717], [5.519, 0.512, 14.135], [0.775, 7.447, 14.398], [6.779, 10.022, 13.586], [6.194, 2.595, 15.705], [4.602, 1.987, 17.77], [9.887, 5.112, 14.758], [10.145, 1.61, 13.087], [8.942, 0.976, 19.336], [0.728, 8.733, 20.915], [7.369, 2.067, 19.935], [5.457, 9.855, 18.947], [9.886, 5.825, 16.435]]}, "run_times": ["melt and quench of 2 cells with the learned potential PET-MAD, 64 runs (172 atoms): 2,149 to 5,078 s each on 4 vCPUs (AMD EPYC, Intel Xeon).", "r²SCAN relaxation, 128 runs (172 atoms): 144 to 738 s each on 16 vCPUs (AMD EPYC, Intel Xeon).", "HSE06 single point, 4 runs (172 atoms): 580 to 1,245 s each on 16 vCPUs (AMD EPYC, Intel Xeon)."]}